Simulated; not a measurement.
{"formula": "CuF3", "space_group": "R-3c", "property": "magnetic ground state among collinear orders", "method": {"name": "r²SCAN", "program": "dft", "known_error": "On insulators without a U in our tests, it told rightly whether a magnet has a net moment or is an antiferromagnet in 124 of 135, missed measured ordered moments by 0.4 μB on average, and gave an order to 9 of 22 that really have none. Its competing phases and elements may have used one too. Put on one zero, their energies agreed within 0.13 meV per atom in nine of ten, but about one magnetic run in fifty ended in another state."}, "notes": ["The moments are spins alone, and a site's is that within a sphere whose radius is about 0.4 of its atom's shortest bond."], "caution": "Some of these results are doubtful; see the notes after them.", "structure": {"cell": {"a": 4.855, "c": 13.008}, "sites": [["Cu", "6b", 0, 0, 0], ["F", "18e", 0.3713, 0, 0.25]], "relaxed_in": "r²SCAN", "starting_structure": "a calculated one, made by putting other elements into a structure from the Materials Project or the Crystallography Open Database and relaxing it with the learned potential PET-OMat"}, "values": {"magnetic_order": "antiferromagnetic", "kind_of_order_is_decided_in_this_method": true, "net_moment_μB_per_formula_unit": 0.0, "site_moments_μB": {"Cu": [1.13, -1.13]}, "list_of_orders": [{"order": "the ground state's order (spins opposed in all of the Cu–Cu pairs at 3.51 Å and none at 4.76 Å)", "energy_meV_per_magnetic_atom": -128}, {"order": "spins opposed in 2/3 of the Cu–Cu pairs at 3.51 Å and 2/3 at 4.76 Å", "energy_meV_per_magnetic_atom": -83}, {"order": "spins opposed in half of the Cu–Cu pairs at 3.51 Å and none at 4.76 Å", "energy_meV_per_magnetic_atom": -63}, {"order": "spins opposed in half of the Cu–Cu pairs at 3.51 Å and 2/3 at 4.76 Å", "energy_meV_per_magnetic_atom": -63}, {"order": "parallel spins", "energy_meV_per_magnetic_atom": 0}]}, "ground_state": {"method": "r²SCAN", "program": "dft", "energy_above_hull_meV_per_atom": 0}, "notes_on_the_results": {"notes": ["By their coarse meshes of k-points, the list's energies can be several meV off.", "Spins are opposed in all of the Cu–Cu pairs at 3.54 Å and in none at 4.85 Å. The spins form alternating (001) layers, 2.2 Å apart. The pairs that F bridges at over 140° are Cu–F–Cu at 3.54 Å (141°), all opposed.", "This is the lowest state found from seven collinear starts. The list's distances and energies, per Cu, are from rougher runs with fewer k-points, on the structure relaxed from parallel spins. With the two compared states relaxed and with the full k-points, this state lies 156 meV per Cu below parallel spins. The list leaves out further states, from −42 up.", "Without a U, the gap in r²SCAN of a compound with moments on an open d shell can be several times too narrow."]}}